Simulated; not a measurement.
{"formula": "CuP4O11", "space_group": "P-1", "property": "magnetic ground state among collinear orders", "method": {"name": "r²SCAN", "program": "dft", "known_error": "On insulators without a U in our tests, it told rightly whether a magnet has a net moment or is an antiferromagnet in 124 of 135, missed measured ordered moments by 0.4 μB on average, and gave an order to 9 of 22 that really have none. Its competing phases and elements may have used one too. Put on one zero, their energies agreed within 0.13 meV per atom in nine of ten, but about one magnetic run in fifty ended in another state."}, "notes": ["The moments are spins alone, and a site's is that within a sphere whose radius is about 0.4 of its atom's shortest bond.", "A label such as Cu1 counts that element's sites, in the structure's order."], "caution": "Some of these results are doubtful; see the notes after them.", "values": {"magnetic_order": "ferromagnetic", "kind_of_order_is_decided_in_this_method": false, "net_moment_μB_per_formula_unit": 1.0, "magnetisation_T": 0.059, "site_moments_μB": {"Cu1": 0.77, "Cu2": 0.77, "O2": 0.04, "O4": 0.05, "O8": 0.04, "O9": 0.05, "O14": 0.04, "O15": 0.04, "O17": 0.05, "O18": 0.04}, "list_of_orders": [{"order": "parallel spins", "energy_meV_per_magnetic_atom": 0}, {"order": "spins opposed in none of the Cu1–Cu2 pairs at 5.64 Å, none at 5.85 Å and all of the Cu2–Cu2 pairs at 6.36 Å", "energy_meV_per_magnetic_atom": 0.0}, {"order": "spins opposed in none of the Cu1–Cu2 pairs at 5.64 Å, all at 5.85 Å and none of the Cu2–Cu2 pairs at 6.36 Å", "energy_meV_per_magnetic_atom": 0.3}, {"order": "spins opposed in all of the Cu1–Cu2 pairs at 5.64 Å, none at 5.85 Å and none of the Cu2–Cu2 pairs at 6.36 Å", "energy_meV_per_magnetic_atom": 0.9}]}, "structure": {"cell": {"a": 9.212, "b": 9.274, "c": 10.53, "alpha": 69.52, "beta": 70.53, "gamma": 89.46}, "sites": [["Cu", "2i", 0.227, 0.2733, 0.4994], ["Cu", "2i", 0.2551, 0.7734, 0.9842], ["P", "2i", 0.0924, 0.2385, 0.0953], ["P", "2i", 0.0937, 0.4528, 0.2514], ["P", "2i", 0.0944, 0.9019, 0.2367], ["P", "2i", 0.2381, 0.5845, 0.6125], ["P", "2i", 0.2554, 0.9195, 0.4371], ["P", "2i", 0.4103, 0.0937, 0.7143], ["P", "2i", 0.4189, 0.2364, 0.9296], ["P", "2i", 0.4503, 0.5808, 0.777], ["O", "2i", 0.0407, 0.7231, 0.9487], ["O", "2i", 0.0559, 0.198, 0.6879], ["O", "2i", 0.0731, 0.0797, 0.2224], ["O", "2i", 0.0788, 0.3522, 0.401], ["O", "2i", 0.0818, 0.5258, 0.7477], ["O", "2i", 0.1538, 0.3566, 0.1462], ["O", "2i", 0.1746, 0.0373, 0.4837], ["O", "2i", 0.1909, 0.6046, 0.1761], ["O", "2i", 0.1934, 0.9114, 0.0897], ["O", "2i", 0.1972, 0.8589, 0.3393], ["O", "2i", 0.2377, 0.24, 0.9611], ["O", "2i", 0.2549, 0.5307, 0.4948], ["O", "2i", 0.2485, 0.7674, 0.5705], ["O", "2i", 0.2924, 0.9581, 0.808], ["O", "2i", 0.3355, 0.6305, 0.8848], ["O", "2i", 0.3658, 0.536, 0.681], ["O", "2i", 0.3793, 0.2203, 0.5969], ["O", "2i", 0.3992, 0.323, 0.3154], ["O", "2i", 0.433, 0.9722, 0.3543], ["O", "2i", 0.4642, 0.1543, 0.0534], ["O", "2i", 0.4708, 0.1743, 0.8036], ["O", "2i", 0.4884, 0.4109, 0.8576]], "relaxed_in": "r²SCAN", "starting_structure": "a measured one from the Crystallography Open Database"}, "ground_state": {"method": "r²SCAN", "program": "dft", "energy_above_hull_meV_per_atom": 0}, "notes_on_the_results": {"notes": ["By their coarse meshes of k-points, the list's energies can be several meV off.", "The lowest orders that were compared lie within 1 meV per magnetic atom of each other, so in this method the crystal would order only below about 10 K, if at all, unless other pairs of spins couple more strongly.", "The magnetic order is undecided, since the lowest states are too close to rank with confidence. One of them has opposed spins and no net moment, and the values are for another.", "This is the lowest state found from 35 collinear starts. The list's distances and energies, per Cu, are from rougher runs with fewer k-points, on the structure relaxed from parallel spins. With the full k-points, and relaxed only where that promised a gain, the best other state lies within 0.1 meV per Cu of it. The list leaves out further states, from +0.3 up.", "Without a U, the gap in r²SCAN of a compound with moments on an open d shell can be several times too narrow."]}}